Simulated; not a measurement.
{"property": "hyperfine couplings of a paramagnetic defect, as ESR and ENDOR would see them", "host": "SiGe, ordered as zinc blende (the real alloy is random)", "formula": "SiGe", "defect": "an interstitial H next to an interstitial O", "symbol": "H_i–O_i", "charge": 0, "spin_S": "1/2", "method": "Every coupling is calculated by DFT, and not measured, in the plane-wave PAW program VASP 6.6.1 (a patched build), with the tensors as in Szász, Hornos, Marsman and Gali (Phys. Rev. B 88, 075202). Each is under its method's name: the screened hybrid HSE06; DD-PBE0, an unscreened hybrid with a share of 1/ε∞ = 0.081 of exact exchange (with ε∞ from HSE06 in our DFT code); the meta-GGA r²SCAN; or the GGA PBEsol. With less exact exchange a trapped carrier tends to spread further. The cell has 216 sites, on r²SCAN's lattice from our DFT code, with the Γ point alone, a cutoff of 400 eV and the PAW files Ge_GW, H, O and Si_GW. The starting structure and the spin came from an earlier search over sites, shapes and spins, in r²SCAN and HSE06 in our DFT code. HSE06 relaxed it at that spin, aiming at forces under 0.05 eV/Å. Each method was then made self-consistent at that one structure and spin, from HSE06's orbitals. To show the one k-point's error, which is probably smaller in the hybrids, PBEsol was also run on a 2×2×2 Monkhorst–Pack mesh. The contact term includes VASP's perturbative term for the core's polarisation at O, which VASP finds with a GGA's potential in every method. It leaves out the frozen core's polarisation at Ge and Si. No quadrupole coupling is given for Ge, as the field gradient there depends too much on the PAW file or on spin–orbit coupling. The calculation is scalar-relativistic, with no spin–orbit coupling, and so has no g shift and no orbital term. It has no vibrations either. Nuclear spins, moments and abundances are from EasySpin's table, after Stone (IAEA INDC(NDS)-0658 and 0650).", "lab_check": "For nuclei other than transition-metal guests' own, the method passed its check against 73 measured couplings of 45 centres: HSE06's median error in a coupling's size was 7%, with 65 within 30%. DD-PBE0's was 7%, r²SCAN's 10% and PBEsol's 19%. HSE06's median error in 16 measured quadrupole couplings' sizes was 8%, and 58 of 71 centres had the point group of their source's model. Signs weren't checked, and many of the measured values were read from abstracts or from others' tables. Another 8 measured centres have no finished calculation.", "known_error": "In tests in HSE06 on a few centres, the largest coupling of the atom with the most spin changed by up to 7% in a cell twice as large (5 centres, in SiC, AlN, Si₃N₄ and HfO₂), by up to 3% with a higher cutoff and finer grids (9 centres), and by under 1% when relaxed further (10). In the first two of those tests, weaker couplings changed by up to 11% and 6%. All of those were at the Γ point. For five more centres in smaller cells of InGaZnO₄, In₂O₃ and ZnO, three of them at a mean-value point, the higher cutoff and finer grids changed none by over 4%. In narrower gaps the spin reaches further, and the errors are larger: for Se⁺ in Si, in PBEsol, 512 sites on a mesh changed the nearest Si's coupling by about 20%, and a weaker one by over a factor of two. Each PAW file was tested on a few small radicals or free ions, against all-electron X2C in PySCF in the same functional, with the coupling's operator by our own code. Each isotope below has VASP's error in a for the worst test with s-like spin, and for the worst with pure p or d spin, whose a comes from polarisation alone, where there was such a test. Those errors are percentages of the all-electron HSE06 value, and a positive one lies on the side away from zero. With p or d spin, much of r²SCAN's and PBEsol's difference from HSE06 in a is this error in the core's treatment, so b and the atoms' spins compare the functionals more fairly. The field gradients weren't tested in that way. Quadrupole couplings of B, Zn, Ga, Ge and In may be somewhat off. Searching 61 defects again, with three times the random moves, found a lower state at 7 of their 183 stable charges (4%).", "definitions": "Couplings are for H = S·A·I, with the state's whole spin S, and include the sign of the isotope's magnetic moment. The isotropic part a is the contact term. The axial part b is half of the dipolar principal value of largest size, so an axial tensor has a + 2b along its axis and a − b across it. At g = 2, 28.0 MHz splits a line by 1 mT. Vzz is the electric field gradient's principal value of largest size, and η is |Vxx − Vyy|/|Vzz|. In the methods other than HSE06, b and Vzz are from the principal values whose axes lie nearest to HSE06's. An atom's spin is the net spin, in electrons, of all the space that is nearer to it than to any other atom, so a vacancy's is shared among its neighbours. The parts by angular momentum are those within its PAW sphere, which misses much of a diffuse orbital and can take in some of a neighbour's. Places are in Å from the defect's middle. They and the axes are in the Cartesian frame of the primitive cell below. A small v is a vacancy.", "notes": ["In the search this charge was never the lowest, at any Fermi level in the gap, so it would be seen only out of equilibrium, as after light or irradiation."], "structure_in_HSE06": {"in_words": "One H lies between the sites, with 1 Si at 1.52 Å. One O lies between the sites, with 1 Si at 1.63 Å and 1 Ge at 1.85 Å. Those two atoms are 2.47 Å apart. Of the host's other atoms, these have drawn apart: Ge–Si from 2.40 to 3.13 Å.", "atoms_as_element_x_y_z_spin": ["H 1.04 0.47 0.47 0.01", "O -1.04 -0.47 -0.47 0.05", "Si 0.58 -0.56 -0.56 0.04", "Ge -1.71 0.76 0.75 0.03", "Si 0.03 1.93 1.93 0.00", "Ge -1.36 -2.29 -2.29 0.46", "Si 2.85 1.96 -0.88 0.02", "Si 2.85 -0.87 1.96 0.02", "Ge 1.42 3.31 0.52 0.00", "Ge 1.42 0.52 3.31 0.00", "Ge 1.56 0.58 -2.36 0.01", "Ge 1.56 -2.36 0.58 0.01", "Si -2.88 -0.83 2.06 0.00", "Si -2.87 2.06 -0.84 0.00", "Ge 4.19 0.54 0.54 0.00"]}, "spin_on_all_atoms_by_element": {"HSE06": {"Ge": 0.66, "H": 0.01, "O": 0.05, "Si": 0.28}, "DD-PBE0": {"Ge": 0.63, "H": 0.01, "O": 0.04, "Si": 0.32}, "r²SCAN": {"Ge": 0.66, "H": 0.01, "O": 0.05, "Si": 0.29}, "PBEsol": {"Ge": 0.6, "H": 0.01, "O": 0.04, "Si": 0.36}, "PBEsol on the mesh": {"Ge": 0.62, "H": 0.01, "O": 0.05, "Si": 0.33}}, "isotopes": {"¹⁷O": {"I": "5/2", "γ/2π_MHz/T": -5.774, "Q_barn": -0.0256, "natural_abundance_percent": 0.038, "tests_on_radicals": {"with s-like spin": {"all_electron_a_in_HSE06_MHz": -275, "VASP's_error_percent": {"HSE06": 3, "r²SCAN": 15, "PBEsol": 6}}, "with pure p spin": {"all_electron_a_in_HSE06_MHz": -58.8, "VASP's_error_percent": {"HSE06": 5, "r²SCAN": 69, "PBEsol": 19}}, "VASP's_error_in_b_in_HSE06_percent": 2}}, "¹H": {"I": "1/2", "γ/2π_MHz/T": 42.577, "natural_abundance_percent": 99.9885, "tests_on_radicals": {"with s-like spin": {"all_electron_a_in_HSE06_MHz": 1440, "VASP's_error_percent": {"HSE06": 0, "r²SCAN": 1, "PBEsol": 0}}}}, "⁷³Ge": {"I": "9/2", "γ/2π_MHz/T": -1.49, "Q_barn": -0.19, "natural_abundance_percent": 7.73, "tests_on_radicals": {"with s-like spin": {"all_electron_a_in_HSE06_MHz": -209, "VASP's_error_percent": {"HSE06": 1, "r²SCAN": -2, "PBEsol": 1}}, "with pure p spin": {"all_electron_a_in_HSE06_MHz": -60.2, "VASP's_error_percent": {"HSE06": -3, "r²SCAN": -14, "PBEsol": 0}}, "VASP's_error_in_b_in_HSE06_percent": 1}}, "²⁹Si": {"I": "1/2", "γ/2π_MHz/T": -8.465, "natural_abundance_percent": 4.6832, "tests_on_radicals": {"with s-like spin": {"all_electron_a_in_HSE06_MHz": -416, "VASP's_error_percent": {"HSE06": 1, "r²SCAN": -5, "PBEsol": 2}}, "with pure p spin": {"all_electron_a_in_HSE06_MHz": -145, "VASP's_error_percent": {"HSE06": 3, "r²SCAN": -15, "PBEsol": 8}}, "VASP's_error_in_b_in_HSE06_percent": -1}}}, "about_the_shells": "No symmetry was imposed on the runs. The approximate point group has those of the crystal's operations that keep the nearby atoms within 0.07 Å (0.2 Å in a flexible network, if its bonds match), and the main spins and their couplings within 15%, in HSE06 or on a mesh if one was run. Spins and tensors are averaged over it, since the supercell and its k-point often have less symmetry than the defect. Where they split like nuclei by more than that, the group found is too low. A shell is the nuclei of one element that lie about as far from the defect's middle and whose principal values match within about 5% of the largest, by symmetry or by chance. Its values are their mean, and its place, neighbours and axis are those of one of them. Only the defect's own atoms, those with the most spin and the most strongly coupled are given, and none that lies nearly as close to the defect's image in the next cell. The values are for one frozen structure, whose spin can be gathered on fewer atoms than ESR finds. A real centre that hops or tunnels between like distortions shows their average, and one on another of the host's sites may differ.", "approximate_point_group": "Cs", "shells": [{"nucleus": "¹⁷O", "count": 1, "role": "the defect's own", "place_Å": "-1.04 -0.47 -0.47", "from_the_nearest_atom_with_the_most_spin_Å": 2.6, "neighbours": "1 Si at 1.63 Å and 1 Ge at 1.85 Å", "spin_on_each_atom": {"HSE06": 0.05, "DD-PBE0": 0.044, "r²SCAN": 0.046, "PBEsol": 0.036, "PBEsol on the mesh": 0.047}, "spin_in_its_sphere_in_HSE06": {"s": 0.009, "p": 0.017}, "isotropic_a_MHz": {"HSE06": -83.9, "DD-PBE0": -75.5, "r²SCAN": -81.9, "PBEsol": -61.7, "PBEsol on the mesh": -78.2}, "core's_part_of_a_in_HSE06_MHz": 1.14, "axial_b_MHz": {"HSE06": -3.53, "DD-PBE0": -2.9, "r²SCAN": -3.34, "PBEsol": -1.98, "PBEsol on the mesh": -3.24}, "principal_values_in_HSE06_MHz": [-91.0, -80.5, -80.2], "axis_of_b_in_HSE06": "0.10 0.70 0.70", "quadrupole_coupling_eQVzz/h_MHz": {"HSE06": -4.99, "DD-PBE0": -4.8, "r²SCAN": -4.8, "PBEsol": -4.63, "PBEsol on the mesh": -4.68}, "η_in_HSE06": 0.99}, {"nucleus": "¹H", "count": 1, "role": "the defect's own", "place_Å": "1.04 0.47 0.47", "from_the_nearest_atom_with_the_most_spin_Å": 4.59, "neighbours": "1 Si at 1.52 Å", "spin_on_each_atom": {"HSE06": 0.005, "DD-PBE0": 0.005, "r²SCAN": 0.006, "PBEsol": 0.005, "PBEsol on the mesh": 0.006}, "isotropic_a_MHz": {"HSE06": 0.86, "DD-PBE0": 0.09, "r²SCAN": 2.35, "PBEsol": -0.75, "PBEsol on the mesh": 1.19}, "axial_b_MHz": {"HSE06": 0.62, "DD-PBE0": 0.51, "r²SCAN": 0.56, "PBEsol": 0.38, "PBEsol on the mesh": 0.55}, "principal_values_in_HSE06_MHz": [2.11, 0.79, -0.31]}, {"nucleus": "⁷³Ge", "count": 1, "role": "the one with the most spin in HSE06", "place_Å": "-1.36 -2.29 -2.29", "neighbours": "3 Si at 2.38 to 2.39 Å and 1 O at 2.60 Å", "spin_on_each_atom": {"HSE06": 0.456, "DD-PBE0": 0.393, "r²SCAN": 0.428, "PBEsol": 0.308, "PBEsol on the mesh": 0.362}, "spin_in_its_sphere_in_HSE06": {"s": 0.038, "p": 0.222}, "isotropic_a_MHz": {"HSE06": -121, "DD-PBE0": -96.4, "r²SCAN": -107, "PBEsol": -72.2, "PBEsol on the mesh": -89.8}, "axial_b_MHz": {"HSE06": -23.1, "DD-PBE0": -20.2, "r²SCAN": -22.3, "PBEsol": -15.9, "PBEsol on the mesh": -18.6}, "principal_values_in_HSE06_MHz": [-168, -98.9, -97.7], "axis_of_b_in_HSE06": "0.60 0.56 0.56"}, {"nucleus": "²⁹Si", "count": 1, "place_Å": "0.07 -3.64 -3.64", "from_the_nearest_atom_with_the_most_spin_Å": 2.38, "neighbours": "4 Ge at 2.38 to 2.40 Å", "spin_on_each_atom": {"HSE06": 0.059, "DD-PBE0": 0.055, "r²SCAN": 0.052, "PBEsol": 0.046, "PBEsol on the mesh": 0.056}, "spin_in_its_sphere_in_HSE06": {"s": 0.003, "p": 0.01, "d": 0.005}, "isotropic_a_MHz": {"HSE06": -28.1, "DD-PBE0": -25.7, "r²SCAN": -30.4, "PBEsol": -22.0, "PBEsol on the mesh": -23.3}, "axial_b_MHz": {"HSE06": -4.83, "DD-PBE0": -4.18, "r²SCAN": -4.29, "PBEsol": -3.03, "PBEsol on the mesh": -4.23}, "principal_values_in_HSE06_MHz": [-37.8, -24.9, -21.7], "axis_of_b_in_HSE06": "-0.57 0.58 0.58"}, {"nucleus": "²⁹Si", "count": 1, "place_Å": "0.04 -6.40 -6.40", "from_the_nearest_atom_with_the_most_spin_Å": 5.98, "neighbours": "4 Ge at 2.40 Å", "spin_on_each_atom": {"HSE06": 0.026, "DD-PBE0": 0.026, "r²SCAN": 0.027, "PBEsol": 0.024, "PBEsol on the mesh": 0.027}, "spin_in_its_sphere_in_HSE06": {"s": 0.003, "p": 0.008, "d": 0.001}, "isotropic_a_MHz": {"HSE06": -25.9, "DD-PBE0": -25.2, "r²SCAN": -27.5, "PBEsol": -23.2, "PBEsol on the mesh": -22.6}, "axial_b_MHz": {"HSE06": -2.8, "DD-PBE0": -2.64, "r²SCAN": -2.79, "PBEsol": -2.14, "PBEsol on the mesh": -2.78}, "principal_values_in_HSE06_MHz": [-31.5, -23.6, -22.6], "axis_of_b_in_HSE06": "0.64 -0.54 -0.54"}, {"nucleus": "⁷³Ge", "count": 1, "place_Å": "-1.34 -5.02 -5.02", "from_the_nearest_atom_with_the_most_spin_Å": 3.85, "neighbours": "4 Si at 2.40 Å", "spin_on_each_atom": {"HSE06": 0.048, "DD-PBE0": 0.047, "r²SCAN": 0.047, "PBEsol": 0.044, "PBEsol on the mesh": 0.046}, "spin_in_its_sphere_in_HSE06": {"s": 0.006, "p": 0.021, "d": 0.002}, "isotropic_a_MHz": {"HSE06": -21.4, "DD-PBE0": -19.8, "r²SCAN": -21.0, "PBEsol": -17.6, "PBEsol on the mesh": -16.9}, "axial_b_MHz": {"HSE06": -2.54, "DD-PBE0": -2.47, "r²SCAN": -2.6, "PBEsol": -2.26, "PBEsol on the mesh": -2.43}, "principal_values_in_HSE06_MHz": [-26.5, -19.3, -18.6], "axis_of_b_in_HSE06": "0.64 0.54 0.54"}, {"nucleus": "²⁹Si", "count": 2, "place_Å": "-5.50 -6.38 -0.83", "from_the_nearest_atom_with_the_most_spin_Å": 6.0, "neighbours": "4 Ge at 2.40 Å", "spin_on_each_atom": {"HSE06": 0.016, "DD-PBE0": 0.017, "r²SCAN": 0.018, "PBEsol": 0.017, "PBEsol on the mesh": 0.017}, "spin_in_its_sphere_in_HSE06": {"s": 0.002, "p": 0.006}, "isotropic_a_MHz": {"HSE06": -13.9, "DD-PBE0": -13.8, "r²SCAN": -15.5, "PBEsol": -13.7, "PBEsol on the mesh": -16.9}, "axial_b_MHz": {"HSE06": -2.06, "DD-PBE0": -2.15, "r²SCAN": -2.19, "PBEsol": -2.06, "PBEsol on the mesh": -1.93}, "principal_values_in_HSE06_MHz": [-18.0, -12.0, -11.6], "axis_of_b_in_HSE06": "0.62 0.62 -0.48"}, {"nucleus": "²⁹Si", "count": 1, "caution": "Some of these results are doubtful; see the notes after them.", "place_Å": "0.58 -0.56 -0.56", "from_the_nearest_atom_with_the_most_spin_Å": 3.13, "neighbours": "1 H at 1.52 Å, 1 O at 1.63 Å and 2 Ge at 2.35 Å", "spin_on_each_atom": {"HSE06": 0.042, "DD-PBE0": 0.041, "r²SCAN": 0.038, "PBEsol": 0.036, "PBEsol on the mesh": 0.041}, "spin_in_its_sphere_in_HSE06": {"s": 0.001, "p": 0.004, "d": 0.003}, "isotropic_a_MHz": {"HSE06": -11.4, "DD-PBE0": -16.2, "r²SCAN": -17.4, "PBEsol": -22.7, "PBEsol on the mesh": -9.1}, "axial_b_MHz": {"HSE06": -2.04, "DD-PBE0": -2.05, "r²SCAN": -2.2, "PBEsol": -1.81, "PBEsol on the mesh": -1.83}, "principal_values_in_HSE06_MHz": [-15.5, -9.61, -9.17], "axis_of_b_in_HSE06": "0.97 0.16 0.16", "notes_on_the_results": {"caution": ["Between the one k-point and the mesh, PBEsol differs by over a third in this shell's largest hyperfine coupling, so every method is rough there."]}}], "agreement_between_methods": {"about": "Each is against HSE06. The overlap is 1 − Σ|s − s′|/Σ(|s| + |s′|) over all atoms, and is 1 where their spins are the same. The counts and the mean are over the shells above that have a principal value of 5 MHz or more in HSE06, and the mean is of the changes' sizes, in the principal value whose axis lies nearest to that of HSE06's largest.", "DD-PBE0": {"overlap_of_the_atoms'_spins": 0.93, "shells_with_the_same_sign_of_a": "7 of 7", "same_strongest_shell": true, "mean_change_in_the_largest_principal_value_percent": 11}, "r²SCAN": {"overlap_of_the_atoms'_spins": 0.95, "shells_with_the_same_sign_of_a": "7 of 7", "same_strongest_shell": true, "mean_change_in_the_largest_principal_value_percent": 10}, "PBEsol": {"overlap_of_the_atoms'_spins": 0.81, "shells_with_the_same_sign_of_a": "7 of 7", "same_strongest_shell": true, "mean_change_in_the_largest_principal_value_percent": 27}}, "host_crystal": {"space_group": "F-43m", "primitive_cell_Å": ["2.7734 -2.7734 0.0000", "-2.7734 0.0000 -2.7734", "2.7734 2.7734 0.0000"], "supercell_matrix": [[3, 6, 3], [3, 0, 3], [3, 0, -3]], "nearest_image_Å": 16.6}, "run_times": ["a rough start in PBEsol or PBEsol+U, an HSE06 relaxation, and the couplings in HSE06 and then in the three other methods, and in PBEsol on a mesh, in VASP (218 atoms): 9,063 s on 32 vCPUs (AMD EPYC)."]}